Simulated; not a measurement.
{"what": "The passage of one Pd atom through monolayer 1H-MoTe₂ with one Te vacancy in the upper face.", "series": ["Metals through monolayer 1H-MoTe₂ with one Te vacancy in the upper face (the metal changes)", "Pd through openings in monolayer 1H-MoTe₂ (the opening changes)", "Pd through sheets with one chalcogen vacancy in the upper face (the sheet changes)"], "method": "Plane-wave PAW DFT in our DFT code, with a smooth cutoff about 450 eV, Gaussian smearing of 0.01 eV, a dipole correction and a search for lower electronic states at each minimum and top. Structures, and every value that names no other method, are from r²SCAN+rVV10 on Γ alone, at its own lattice constant. The values of HSE06+rVV10, rev-vdW-DF2, RPBE are single points at those structures, and not their own minima or saddles. HSE06's rVV10 has our DFT code's own fitted damping. RPBE has no dispersion. Each value under energies includes the change that r²SCAN+rVV10 gave on a Γ-centred 3×3 k-mesh. The periodic cell is neutral, with one guest, and the sheet free-standing, with no substrate, metal film or field. Energies are static, with no zero-point or thermal terms, and with collinear spin and no spin–orbit coupling.", "search": "The learned potential PET-MAD-S 1.6 proposed the structures: it dropped the atom on up to ten spots of each face (or of one, where they're alike) and put it at 16 random places in the sheet, all within 2.6 Å of the defect's middle, and relaxed 14 ways through, of which 3 had their minima relaxed in DFT. The minima and tops given here were then relaxed in r²SCAN+rVV10, with every atom free and the cell fixed, the tops by a climbing elastic band. The atom was also dropped into the widest channel in r²SCAN+rVV10 itself. The path is the lowest over all those hops, which may be joined through copies by symmetry. Hops that looked far lower than the highest weren't climbed. No path was tried on which the atom stays behind in place of one of the sheet's, so a lower route may exist.", "lab_check": "The barriers are unchecked, as we found no measured one for a metal's passage through a known opening. Against related measurements, mostly on supported sheets or bulk crystals, r²SCAN+rVV10 missed two of our marks. Taking a top under the free atom's energy plus 0.3 eV as passable, it gave 4 of 5 reported outcomes (3 of them inferred with DFT's help), but not the only one that was blocked, Au at bilayer silica. For K on graphene it gave a binding 46% (0.46 eV) stronger, and a height just over 7% lower, than those on graphite, against marks of 25% and 7%. It met our marks on 6 bond lengths in graphene's holes (1.2% off on average; 4 are EXAFS fits of N-doped carbon powders) and on adatoms' sites and magnetism (5 of 6 right, but not Co's site).", "known_errors": "The search can miss a lower path or minimum. A second one, with other random starts and twice the effort, moved 5 of 58 random cases' barriers by over 0.1 eV: one down by 0.4 eV (53%), and four up by 8 to 14%. Another learned potential led DFT to a barrier over 0.1 eV lower in 2 of 27 (by 4 to 5%), and to such a deeper minimum in 1 of 28 (by 7% of its binding). Cells about twice as large moved 10 barriers by 0.05 eV on average (1.5% of their mean, but 45% of the smallest), and their binding energies by up to 7%, though the cases that depend most on the k-mesh weren't among them. In 4 cases VASP, on the same structures, differed by up to 0.02 eV in the barrier (at most 8%) and up to 0.13 eV in the binding energy (29% of that one).", "definitions": "A minimum counts if the guest has pulled none of the sheet's atoms from its place and lies within 3.4 Å of the defect's axis, or else only where no other was found. A landing is the lowest such one that an atom dropped from that side relaxed into, which can lie within the sheet, or at which the proposed paths stopped at over 2.3 Å from the middle on that side, if the way from there has the same top. A barrier is the path's top over that landing, so it leaves out the energy to get away again afterwards. The binding energy is the free atom's and the empty sheet's, less that of the deepest minimum that counts, which needn't lie on the path. A height is over the sheet's middle plane, as that lies about the atom. The solid metal is fcc Pd.", "empty_sheet": {"cell": "Mo21Te41", "unstrained_lattice_constant_A": 3.54, "faces_are_alike": false, "widest_straight_channel_radius_to_the_nuclei_A": 1.93, "cell_moment_muB": {"r²SCAN+rVV10": 0.0, "HSE06+rVV10": 0.0, "rev-vdW-DF2": 0.0, "RPBE": 0.0}, "highest_filled_and_lowest_empty_level_from_the_upper_vacuum_eV": {"r²SCAN+rVV10": [-5.1, -4.12], "HSE06+rVV10": [-5.35, -3.97]}, "about": "This is the lowest form that was found from starts near the plain cut. One whose atoms have hopped to other sites could be lower.", "largest_move_as_the_opening_relaxed_A": 0.22}, "free_atom_moment_muB": {"r²SCAN+rVV10": 0.0, "HSE06+rVV10": 0.0, "rev-vdW-DF2": 0.0, "RPBE": 0.0}, "energies": {"barrier_from_above_eV": {"r²SCAN+rVV10": 3.28, "HSE06+rVV10": 3.38, "rev-vdW-DF2": 3.25, "RPBE": 3.17}, "barrier_from_below_eV": {"r²SCAN+rVV10": 1.29, "HSE06+rVV10": 1.44, "rev-vdW-DF2": 1.26, "RPBE": 1.4}, "binding_energy_eV": {"r²SCAN+rVV10": 4.77, "HSE06+rVV10": 4.35, "rev-vdW-DF2": 4.43, "RPBE": 3.46}, "top_over_the_free_atom_eV": {"r²SCAN+rVV10": -1.49, "HSE06+rVV10": -0.97, "rev-vdW-DF2": -1.18, "RPBE": -0.28}, "deepest_minimum_over_the_solid_metal_eV": {"r²SCAN+rVV10": -0.33}, "top_over_the_solid_metal_eV": {"r²SCAN+rVV10": 2.95}, "deepest_minimum_over_an_adatom_on_the_perfect_sheet_eV": {"r²SCAN+rVV10": -1.9, "HSE06+rVV10": -1.84, "rev-vdW-DF2": -1.9, "RPBE": -1.7}, "top_over_an_adatom_on_the_perfect_sheet_eV": {"r²SCAN+rVV10": 1.39, "HSE06+rVV10": 1.54, "rev-vdW-DF2": 1.35, "RPBE": 1.47}}, "agreement": {"barrier_from_above": "The 4 functionals span 0.21 eV (6% of r²SCAN+rVV10's value), and agree on the sign.", "binding_energy": "The 4 functionals span 1.31 eV (27% of r²SCAN+rVV10's value), and agree on the sign.", "top_over_the_free_atom": "The 4 functionals span 1.21 eV (81% of r²SCAN+rVV10's value), and agree on the sign."}, "rates": {"about": "log₁₀ of the passages a second of an atom at the upper landing, by Arrhenius's law with an assumed, and not calculated, attempt frequency of 10¹³ per second. It leaves out getting away on the far side, and the atom's leaving by easier ways.", "at_100_C": {"r²SCAN+rVV10": -31.3, "HSE06+rVV10": -32.7, "rev-vdW-DF2": -30.9, "RPBE": -29.8, "spread_in_decades": 2.8}, "at_400_C": {"r²SCAN+rVV10": -11.6, "HSE06+rVV10": -12.3, "rev-vdW-DF2": -11.3, "RPBE": -10.7, "spread_in_decades": 1.6}}, "landing_from_above": {"height_A": 1.67, "nearest_neighbours_A": {"Mo": [2.65, 2.65, 2.65]}, "guest_hirshfeld_moment_muB": 0.0, "guest_bader_charge_e": -0.36, "largest_move_of_a_sheet_atom_A": 0.18, "cell_moment_muB": {"r²SCAN+rVV10": 0.0, "HSE06+rVV10": 0.0, "rev-vdW-DF2": 0.0, "RPBE": 0.0}, "highest_filled_and_lowest_empty_level_from_the_upper_vacuum_eV": {"r²SCAN+rVV10": [-5.03, -4.06], "HSE06+rVV10": [-5.28, -3.94]}}, "landing_from_below": {"height_A": -3.04, "nearest_neighbours_A": {"Te": [2.54, 2.54, 2.55], "Mo": [2.98]}, "guest_hirshfeld_moment_muB": 0.0, "guest_bader_charge_e": -0.17, "largest_move_of_a_sheet_atom_A": 0.21, "cell_moment_muB": {"r²SCAN+rVV10": 0.0, "HSE06+rVV10": 0.0, "rev-vdW-DF2": 0.0, "RPBE": 0.0}, "highest_filled_and_lowest_empty_level_from_the_upper_vacuum_eV": {"r²SCAN+rVV10": [-5.09, -4.17], "HSE06+rVV10": [-5.34, -4.0]}}, "top_of_the_path": {"height_A": -2.1, "nearest_neighbours_A": {"Te": [2.43, 2.49, 2.87], "Mo": [2.55]}, "guest_hirshfeld_moment_muB": 0.0, "guest_bader_charge_e": -0.29, "sheet_bonds_opened": ["Mo–Te from 2.71 to 4.03 Å"], "largest_move_of_a_sheet_atom_A": 0.89, "cell_moment_muB": {"r²SCAN+rVV10": 0.0, "HSE06+rVV10": 0.0, "rev-vdW-DF2": 0.0, "RPBE": 0.0}, "highest_filled_and_lowest_empty_level_from_the_upper_vacuum_eV": {"r²SCAN+rVV10": [-4.97, -4.44], "HSE06+rVV10": [-5.24, -4.37]}, "energy_of_bending_the_sheet_alone_eV": 2.87}, "path": {"about": "From above to below, in r²SCAN+rVV10, without the finer mesh. Energies count from the landing from above, and the images' include the smearing's entropy.", "steps": [{"minimum_eV": 0.0, "height_A": 1.67, "nearest_neighbours_A": {"Mo": [2.65, 2.65, 2.65]}}, {"hop": "climbed", "top_eV": 2.54, "images_height_A": [1.67, 1.55, 1.12, 0.58, -0.0, -0.6, -0.78, -0.69, -0.4], "images_eV": [0.0, 0.26, 0.93, 1.54, 2.38, 2.46, 2.54, 2.35, 1.73], "images_cell_moment_muB": [0.0, 0.0, 0.0, 0.0, 0.0, 0.0, 0.0, 0.0, 0.0]}, {"minimum_eV": 1.73, "height_A": -0.4, "nearest_neighbours_A": {"Te": [2.6, 2.62, 2.64, 2.8], "Mo": [2.61, 2.65, 2.71]}}, {"hop": "climbed", "top_eV": 3.23, "images_height_A": [-0.4, -0.63, -0.95, -1.59, -2.1, -2.41, -2.84, -3.04], "images_eV": [1.73, 2.18, 2.52, 2.83, 3.23, 3.02, 2.27, 1.98], "images_cell_moment_muB": [0, 0, 0, 0, 0, 0, 0, 0]}, {"minimum_eV": 1.98, "height_A": -3.04, "nearest_neighbours_A": {"Te": [2.54, 2.54, 2.55], "Mo": [2.98]}}], "crosses_this_far_from_the_axis_A": 1.9, "higher_paths_tops_eV": [3.29, 3.32]}, "structures": {"about": "Cartesian positions in Å, from r²SCAN+rVV10, of the guest and of 24 of the sheet's atoms about its way.", "cell": [[15.928, 3.065, 0.0], [-10.619, 12.261, 0.0], [0.0, 0.0, 18.0]], "empty": ["Mo -1.62 0.94 -0.09", "Te 0.00 0.00 -2.02", "Te -1.71 2.95 1.76", "Te -1.78 3.03 -1.82", "Mo 3.49 -2.02 -0.03", "Mo 1.62 0.93 -0.09", "Te 3.41 0.00 1.76", "Te 3.51 0.03 -1.82", "Mo 0.00 4.03 -0.03", "Te 1.71 2.94 1.76", "Te 1.78 3.02 -1.81", "Te -5.26 -3.04 1.79", "Mo -1.76 -5.09 0.01", "Te -0.01 -6.11 1.82", "Mo -3.49 -2.02 -0.03", "Te -1.70 -2.95 1.76", "Te -1.73 -3.06 -1.82", "Mo -5.28 1.03 0.02", "Te -3.40 0.01 1.76", "Te -3.51 0.03 -1.81", "Mo 1.75 -5.08 0.02", "Mo -0.01 -1.87 -0.09", "Te 1.69 -2.94 1.76", "Te 1.72 -3.06 -1.81"], "landing_from_above": ["Pd 0.00 -0.01 1.61", "Mo -1.77 1.03 -0.08", "Te 0.00 0.00 -1.85", "Te -1.73 2.99 1.79", "Te -1.78 3.06 -1.85", "Mo 3.48 -2.01 -0.02", "Mo 1.77 1.02 -0.08", "Te 3.46 0.00 1.79", "Te 3.54 0.01 -1.85", "Mo 0.00 4.02 -0.02", "Te 1.73 2.98 1.79", "Te 1.78 3.06 -1.85", "Te -5.27 -3.05 1.77", "Mo -1.79 -5.07 0.01", "Te 0.00 -6.11 1.79", "Mo -3.48 -2.01 -0.02", "Te -1.73 -2.99 1.79", "Te -1.76 -3.08 -1.85", "Mo -5.29 0.99 0.01", "Te -3.45 0.01 1.79", "Te -3.54 0.02 -1.85", "Mo 1.79 -5.07 0.01", "Mo 0.00 -2.05 -0.08", "Te 1.72 -2.99 1.79", "Te 1.76 -3.08 -1.85"], "landing_from_below": ["Pd 0.00 -2.11 -3.23", "Mo -1.65 0.94 -0.10", "Te 0.00 0.16 -2.06", "Te -1.71 2.94 1.77", "Te -1.80 3.05 -1.80", "Mo 3.53 -2.00 -0.05", "Mo 1.65 0.94 -0.10", "Te 3.41 0.00 1.76", "Te 3.53 0.04 -1.83", "Mo 0.00 4.03 -0.01", "Te 1.71 2.93 1.76", "Te 1.80 3.05 -1.80", "Te -5.26 -3.04 1.80", "Mo -1.76 -5.11 0.00", "Te -0.01 -6.10 1.82", "Mo -3.54 -2.00 -0.05", "Te -1.67 -2.92 1.66", "Te -1.90 -3.15 -1.90", "Mo -5.27 1.03 0.03", "Te -3.40 0.00 1.76", "Te -3.53 0.04 -1.83", "Mo 1.75 -5.11 0.00", "Mo -0.01 -1.90 -0.25", "Te 1.66 -2.91 1.66", "Te 1.89 -3.15 -1.89"], "top_of_the_path": ["Pd -0.87 -1.69 -2.31", "Mo -1.50 0.99 -0.22", "Te 0.25 0.54 -2.29", "Te -1.72 2.87 1.74", "Te -1.79 3.13 -1.84", "Mo 3.52 -2.00 -0.01", "Mo 1.71 0.97 -0.06", "Te 3.45 0.01 1.81", "Te 3.60 0.06 -1.78", "Mo -0.01 4.03 0.02", "Te 1.73 2.95 1.82", "Te 1.90 3.16 -1.71", "Te -5.22 -3.06 1.74", "Mo -1.82 -5.29 -0.04", "Te -0.03 -6.08 1.85", "Mo -3.59 -2.14 -0.23", "Te -1.63 -2.95 1.45", "Te -2.30 -3.65 -2.18", "Mo -5.23 1.03 -0.04", "Te -3.29 -0.09 1.57", "Te -3.48 0.01 -1.91", "Mo 1.67 -5.04 -0.01", "Mo 0.23 -1.36 -0.04", "Te 1.65 -2.86 1.75", "Te 1.65 -2.94 -1.81"]}, "run_times": ["relaxation with r²SCAN+rVV10 in our DFT code (3 atoms): 9 s on 8 vCPUs (AMD EPYC).", "starting structures, relaxed by the learned potential PET-MAD-S 1.6 (62 atoms): 33 s on 4 vCPUs (AMD EPYC).", "r²SCAN+rVV10 relaxations in our DFT code, with searches for lower electronic states, 26 runs (62 to 63 atoms): 121 to 724 s each on 16 vCPUs (AMD EPYC).", "a search for resting places and paths, by the learned potential PET-MAD-S 1.6 (63 atoms): 1,136 s on 8 vCPUs (AMD EPYC).", "r²SCAN+rVV10 climbing elastic band in our DFT code, with a search for lower electronic states at its top, 7 runs (63 atoms): 642 to 4,585 s each on 16 vCPUs (AMD EPYC).", "single points in our DFT code, with searches for lower electronic states, by r²SCAN+rVV10, rev-vdW-DF2, RPBE, 5 runs (1 to 63 atoms): 143 to 1,312 s each on 16 vCPUs (AMD EPYC).", "HSE06+rVV10 single point in our DFT code, started from r²SCAN+rVV10's, with searches for lower electronic states, 5 runs (1 to 63 atoms): 25 to 99 s each on one H200.", "single points in our DFT code, with searches for lower electronic states, by r²SCAN+rVV10 (62 atoms): 662 s on 16 vCPUs (AMD EPYC).", "r²SCAN+rVV10 relaxation of the solid metal in our DFT code (1 atoms): 8 s on 8 vCPUs (AMD EPYC)."]}